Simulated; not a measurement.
{"formula": "ScFe4P2", "space_group": "P4_2/mnm", "property": "magnetic ground state among collinear orders", "method": {"name": "r²SCAN", "program": "dft", "known_error": "On metals of V to Ni other than oxides and halides in our tests, it told rightly whether a magnet has a net moment or is an antiferromagnet in 82 of 96, made strong magnets' net moments 14% too large on average, and gave moments to 13 of 22 that have no magnetic order. Its competing phases and elements may have used any of our builds. Put on one zero, their energies agreed within 0.13 meV per atom in nine of ten, but about one magnetic run in fifty ended in another state."}, "notes": ["The moments are spins alone, and a site's is that within a sphere whose radius is about 0.4 of its atom's shortest bond.", "Moments that are too large can reverse the polarisation's sign, as they do in iron.", "r²SCAN puts the magnetic metals Cr, Fe and Co too low in energy beside many of their compounds, so one that has been made can seem unstable, most of all where that element is among its competing phases.", "In our tests r²SCAN made most magnetic metals' net moments too large, a few by over half. A weak moment can be several times too large, and even a large one may not be real."], "caution": "Some of these results are doubtful; see the notes after them.", "structure": {"cell": {"a": 7.197, "c": 3.529}, "sites": [["Sc", "2a", 0, 0, 0], ["Fe", "8i", 0.1611, 0.5863, 0], ["P", "4f", 0.2914, 0.2914, 0]], "relaxed_in": "r²SCAN", "starting_structure": "a calculated one from the Materials Project"}, "values": {"magnetic_order": "ferromagnetic", "kind_of_order_is_decided_in_this_method": true, "net_moment_μB_per_formula_unit": 9.99, "magnetisation_T": 1.27, "site_moments_μB": {"Sc": -0.16, "Fe": 2.61}, "spin_polarisation_at_fermi_level_percent": -44, "list_of_orders": [{"order": "parallel spins", "energy_meV_per_magnetic_atom": 0}, {"order": "spins opposed in 1/5 of the Fe–Fe pairs at 2.57 Å, none at 2.63 Å and none at 3.53 Å", "energy_meV_per_magnetic_atom": 64}, {"order": "spins opposed in 1/10 of the Fe–Fe pairs at 2.57 Å, none at 2.63 Å and none at 3.53 Å", "energy_meV_per_magnetic_atom": 67}, {"order": "spins opposed in 2/5 of the Fe–Fe pairs at 2.57 Å, none at 2.63 Å and all at 3.53 Å", "energy_meV_per_magnetic_atom": 95}, {"order": "spins opposed in all of the Fe–Fe pairs at 2.57 Å, none at 2.63 Å and none at 3.53 Å", "energy_meV_per_magnetic_atom": 284}]}, "ground_state": {"method": "r²SCAN", "program": "dft", "energy_above_hull_meV_per_atom": 19}, "notes_on_the_results": {"notes": ["By their coarse meshes of k-points, the list's energies can be several meV off.", "The polarisation is averaged over about 0.1 eV, and is negative since it favours the minority spin.", "This is the lowest state found from 18 collinear starts. The list's distances and energies, per Fe, are from rougher runs with fewer k-points, on the structure relaxed from parallel spins. With the two compared states relaxed and with the full k-points, the best other state lies 37 meV per Fe higher. The list leaves out further states, from +99 up.", "The best other state, which lay at +64 meV per Fe in the rougher runs, has relaxed into a structure that differs from the ground state's by a strain of up to 4.5% and shifts of up to 0.08 Å. A start with parallel spins that is relaxed from there reaches no clearly lower form."]}}